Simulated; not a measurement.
{"subject": "GaP with Cd on 1.56% of the Ga sites (3.9×10²⁰ cm⁻³)", "series": ["Dopants on 1.56% of the Ga sites of GaP (3.9×10²⁰ cm⁻³)", "Cd on Ga in GaP"], "host": {"name": "GaP", "space_group": "F-43m", "conventional_vectors_ang": {"a": [5.452, 0.0, 0.0], "b": [0.0, 5.452, 0.0], "c": [0.0, 0.0, 5.452]}, "about": "Its lattice was relaxed beforehand in our DFT code, with r²SCAN.", "conduction_edge_at": "0.86 of the way from Γ to X", "valence_edge_at": "Γ"}, "cell": {"about": "One neutral dopant in a periodic cell with the undoped lattice, so the dopants form an ordered array, all of them substitutional, with no pairs, clusters or compensating defects. It doesn't show whether so much can be dissolved, or how much of it would be active in a real sample. In particular, one neutral dopant can't form a negative DX centre by taking another's electron.", "formula": "Ga63P64Cd", "nearest_dopants_apart_ang": 15.4, "vectors_ang": [[0.0, 10.904, 10.904], [10.904, 0.0, 10.904], [10.904, 10.904, 0.0]]}, "structure": {"method": "r²SCAN in VASP 6.6.1 (our patched build), on a k-mesh of 3×3×3, through Γ, with our own optimiser. PBEsol first relaxed 6 starts with no symmetry in a cell of 64 atoms: the dopant on its site, with its neighbours moved out or in, with a bond broken in either of two ways, and shaken. r²SCAN then relaxed the lowest few there, each with the symmetry that it nearly had, and the best once more with no symmetry and a bond stretched. The lowest, and up to three others that might be lower at this concentration, were then relaxed in this cell. A form with less symmetry is taken only if it's lower by about 0.03 eV. In r²SCAN, a dopant whose valence differs from the replaced atom's began with a moment, and unless one is given lost it, or was lower without it. A hybrid's own relaxation, which wasn't run, might trap a carrier that this leaves free.", "site": "Ga site, beside 4 P", "point_group": "-43m", "keeps_the_site's_symmetry": true, "dopant's_move_ang": 0.0, "bonds_ang": ["P 2.488", "P 2.488", "P 2.488", "P 2.488"], "the_replaced_atom's_bonds_ang": ["P 2.361", "P 2.361", "P 2.361", "P 2.361"], "atoms_near_the_dopant_ang": ["Cd 0.000 0.000 0.000", "P -1.436 -1.436 1.436", "P 1.436 1.436 1.436", "P -1.436 1.436 -1.436", "P 1.436 -1.436 -1.436", "Ga 2.738 2.738 0.017", "Ga -2.738 -2.738 0.017", "Ga 2.738 0.017 2.738", "Ga -0.017 -2.738 2.738", "Ga -2.738 0.017 -2.738", "Ga -0.017 2.738 -2.738", "Ga 0.017 2.738 2.738", "Ga -2.738 -0.017 2.738", "Ga -2.738 2.738 -0.017", "Ga 0.017 -2.738 -2.738", "Ga 2.738 -0.017 -2.738", "Ga 2.738 -2.738 -0.017"]}, "lattice_strain": {"method": "r²SCAN in VASP 6.6.1 (our patched build): the doped cell's stress, less the undoped cell's and corrected for the plane waves' cutoff and the forces left on its atoms, over the host's stiffness. This is the strain that would free the cell, to first order, averaged over the dopant's orientations. It includes the free carriers' own effect. The bands below are at the undoped lattice, and the gap's further change is the undoped host's under this strain, in r²SCAN.", "known_error": "Against measured lattices, for 17 dopants in Si, Ge, diamond, GaAs, GaSb and two oxides, the median error in the strain over the dopants' density was 0.25 Å³, or 9%, with every sign right, which passed our check. In those oxides, Nb's in SrTiO₃ was 1% too large, and Sn's in In₂O₃ 37% too small. It has no layered host.", "mean_linear_strain_percent": 0.11, "linear_strain_over_the_dopants'_density_ang3": 2.84, "gap's_further_change_eV": 0.006}, "bands": {"method": "Each method is a self-consistent run in VASP 6.6.1 (our patched build) on the structure above, with a Gaussian smearing of 0.08 eV and no spin–orbit coupling. Our own script unfolds its orbitals by projecting them on the host's Bloch states. A doped cell's band edge is where most of the weight of the host's edge state has gone, so the dopant's own states may lie in the gap beyond it. Where the dopant splits degenerate states, an edge or valley is the mean of those that fold onto one k-point of the cell. Changes are from the same cell with no dopant, and an edge's own shift is against the mean potential at the cores of the host's atoms beyond the dopant's neighbours. A share on an atom is that of the weight within all the atoms' spheres. Carriers count as free where over half of their orbital (or 35%, if that gives a whole number of them) lies on the host's few states nearest the edge, or nearly all on its nearest dozen, and the edge itself holds some. Two filled orbitals that share one such state evenly count as one. The plane waves reach 430 eV, with the PAW files Cd_GW, Ga_d_GW and P_GW. The undoped host's Fermi surface for that many carriers comes from fine k-meshes of its primitive cell, in the same method, at 0 K, and gives the rigid bands' values. The unfolded band's shift and slope at 4 pairs of k-points then give the values with the dopant, and those with the same carriers in a uniform background in its place. Those points lie away from the array's Bragg planes, on HSE06's surface for the nearest of 0.5, 1, 2 or 3 carriers in the cell. An ordered array also slows an orbital just by mixing in the host's states that it folds nearby, as a random alloy wouldn't. So the slope is divided by that which the same mixture of up to 14 of the nearest would have in the rigid bands. The Fermi level and the edges keep the array's repulsion between those states, except among nearly level ones, whose mean is taken. The optical mass is ne²/ε₀ωp², with ωp unscreened, so a measured plasma edge lies lower by about √ε∞. It has no enhancement by phonons. None of these functionals has the carriers' dynamical screening, which narrows a real doped crystal's gap, and only the hybrid has part of their exchange.", "known_error": "The masses missed our check against measured plasma energies: for 10 pairs of host and dopant, HSE06's median error was 32%, and the meta-GGAs' 19 to 34%. In HSE06, Mo in In₂O₃ got no mass, and counts as a miss. P in Ge was within 1%, Sn in In₂O₃ about 10% too light, C in GaAs 45% too heavy, and Nb in SrTiO₃ 65% too light. Two labs' masses for Al in ZnO themselves differ by a factor of 1.8. The rise of the absorption edge, or of the Fermi level over the valence edge, missed our check: for 10 donors in oxides and GaN, HSE06's was always above the measured one, by a median of 0.24 eV, or 82%, and the meta-GGAs' by 0.23 to 0.29 eV. It had the right order in 39 of the 41 pairs of one lab's samples that differ by over 0.05 eV. The gap's narrowing by carriers missed our check: for Si in β-Ga₂O₃ and Zn in GaAs, HSE06 gave only about 12% of that inferred from measurements, and the meta-GGAs about 5%. In our tests on F in ZnO and Al in Si, a cutoff of 620 eV with finer grids moved the meta-GGAs' change of gap, Fermi level and mass by at most 1%. For Al in 54 atoms of Si, a finer k-mesh moved HSE06's by 3%, 1% and under 1%. The array's shape matters. For 147 dopants in two shapes of cell, scaled to one concentration, r²SCAN's change of gap differed by a median of 0.012 eV (28% of it), and for one in ten by over 0.04 eV, or more than its own size. Between two shapes of cell, for 120 donors and acceptors in r²SCAN, the dopant's effect on the Fermi level differed by a median of 0.006 eV (2% of its depth), and for one in ten by over 0.04 eV (9%). Its effect on the mass differed by under 4% of the mass for nine in ten.", "r²SCAN, a meta-GGA": {"k_mesh": "3×3×3, through Γ", "spin": "It was started with a moment, and lost it.", "outcome": "Each dopant gives 1 free hole to the host's valence band, or 3.9×10²⁰ cm⁻³.", "undoped_gap_eV": 1.851, "gap_change_eV": -0.059, "conduction_edge": {"shift_eV": 0.03, "weight_kept_percent": 98, "on_the_dopant_percent": 0.4}, "valence_edge": {"shift_eV": 0.089, "weight_kept_percent": 88, "on_the_dopant_percent": 3.0, "split_between": [{"shift_eV": -0.374, "weight_percent": 11}, {"shift_eV": 0.089, "weight_percent": 88}]}, "next_valleys": [{"band": "conduction", "at": "L", "from_the_edge_when_undoped_eV": 0.184, "change_eV": -0.005}, {"band": "conduction", "at": "Γ", "from_the_edge_when_undoped_eV": 0.486, "change_eV": -0.013}], "free_holes": {"with_the_dopant": {"fermi_level_below_the_valence_edge_eV": 0.129, "fermi_level_below_the_conduction_edge_eV": 1.921, "optical_mass_in_electron_masses": 0.47, "unscreened_plasma_energy_eV": 1.06}, "undoped_in_a_uniform_background": {"gap_change_eV": 0.012, "fermi_level_below_the_valence_edge_eV": 0.137, "optical_mass_in_electron_masses": 0.433, "unscreened_plasma_energy_eV": 1.11}, "undoped_with_rigid_bands": {"fermi_level_below_the_valence_edge_eV": 0.137, "optical_mass_in_electron_masses": 0.432, "unscreened_plasma_energy_eV": 1.11, "states_at_the_fermi_level_per_eV_cm3": 4.3e+21}, "rigid_bands'_change_with_spin_orbit_coupling": {"fermi_level's_depth_eV": 0.026, "optical_mass_percent": 8}}, "band_at_the_fermi_surface": {"slope_over_the_undoped_band's": 0.92, "at_each_pair_of_k_points": [0.93, 0.91, 0.92, 0.92], "with_only_the_seven_nearest_put_down_to_the_array": 0.92, "with_the_array's_own_slowing": 0.85, "weight_kept_percent": 82, "on_the_dopant_percent": 3.5, "mostly_in_its_shell": "p", "on_the_replaced_atom_when_undoped_percent": 0.4}}, "TASK, a meta-GGA made for band gaps": {"k_mesh": "3×3×3, through Γ", "spin": "It was started with a moment, and lost it.", "outcome": "Each dopant gives 1 free hole to the host's valence band, or 3.9×10²⁰ cm⁻³.", "undoped_gap_eV": 2.368, "gap_change_eV": -0.066, "conduction_edge": {"shift_eV": 0.032, "weight_kept_percent": 98, "on_the_dopant_percent": 0.4}, "valence_edge": {"shift_eV": 0.098, "weight_kept_percent": 88, "on_the_dopant_percent": 3.1, "split_between": [{"shift_eV": -0.398, "weight_percent": 11}, {"shift_eV": 0.098, "weight_percent": 88}]}, "next_valleys": [{"band": "conduction", "at": "L", "from_the_edge_when_undoped_eV": 0.232, "change_eV": -0.006}, {"band": "conduction", "at": "Γ", "from_the_edge_when_undoped_eV": 0.797, "change_eV": -0.03}], "free_holes": {"with_the_dopant": {"fermi_level_below_the_valence_edge_eV": 0.135, "fermi_level_below_the_conduction_edge_eV": 2.436, "optical_mass_in_electron_masses": 0.455, "unscreened_plasma_energy_eV": 1.08}, "undoped_in_a_uniform_background": {"gap_change_eV": 0.012, "fermi_level_below_the_valence_edge_eV": 0.145, "optical_mass_in_electron_masses": 0.416, "unscreened_plasma_energy_eV": 1.13}, "undoped_with_rigid_bands": {"fermi_level_below_the_valence_edge_eV": 0.145, "optical_mass_in_electron_masses": 0.415, "unscreened_plasma_energy_eV": 1.13, "states_at_the_fermi_level_per_eV_cm3": 4e+21}}, "band_at_the_fermi_surface": {"slope_over_the_undoped_band's": 0.91, "at_each_pair_of_k_points": [0.92, 0.91, 0.91, 0.91], "with_only_the_seven_nearest_put_down_to_the_array": 0.91, "with_the_array's_own_slowing": 0.84, "weight_kept_percent": 82, "on_the_dopant_percent": 3.7, "mostly_in_its_shell": "p", "on_the_replaced_atom_when_undoped_percent": 0.4}}, "LAK, a meta-GGA made for gaps and bonding": {"k_mesh": "3×3×3, through Γ", "spin": "It was started with a moment, and lost it.", "outcome": "Each dopant gives 1 free hole to the host's valence band, or 3.9×10²⁰ cm⁻³.", "undoped_gap_eV": 2.251, "gap_change_eV": -0.067, "conduction_edge": {"shift_eV": 0.031, "weight_kept_percent": 98, "on_the_dopant_percent": 0.4}, "valence_edge": {"shift_eV": 0.097, "weight_kept_percent": 86, "on_the_dopant_percent": 3.4, "split_between": [{"shift_eV": -0.345, "weight_percent": 13}, {"shift_eV": 0.097, "weight_percent": 86}]}, "next_valleys": [{"band": "conduction", "at": "L", "from_the_edge_when_undoped_eV": 0.229, "change_eV": -0.006}, {"band": "conduction", "at": "Γ", "from_the_edge_when_undoped_eV": 0.66, "change_eV": -0.018}], "free_holes": {"with_the_dopant": {"fermi_level_below_the_valence_edge_eV": 0.121, "fermi_level_below_the_conduction_edge_eV": 2.305, "optical_mass_in_electron_masses": 0.519, "unscreened_plasma_energy_eV": 1.01}, "undoped_in_a_uniform_background": {"gap_change_eV": 0.011, "fermi_level_below_the_valence_edge_eV": 0.131, "optical_mass_in_electron_masses": 0.465, "unscreened_plasma_energy_eV": 1.07}, "undoped_with_rigid_bands": {"fermi_level_below_the_valence_edge_eV": 0.132, "optical_mass_in_electron_masses": 0.464, "unscreened_plasma_energy_eV": 1.07, "states_at_the_fermi_level_per_eV_cm3": 4.5e+21}}, "band_at_the_fermi_surface": {"slope_over_the_undoped_band's": 0.9, "at_each_pair_of_k_points": [0.91, 0.89, 0.89, 0.89], "with_only_the_seven_nearest_put_down_to_the_array": 0.9, "with_the_array's_own_slowing": 0.81, "weight_kept_percent": 79, "on_the_dopant_percent": 4.2, "mostly_in_its_shell": "p", "on_the_replaced_atom_when_undoped_percent": 0.4}}, "no_result": {"HSE06": "It wasn't run in this cell."}, "agreement": "The methods agree on the number of free carriers. At the undoped lattice the gap narrows in r²SCAN, TASK and LAK. Against the rigid bands', the optical mass rises in r²SCAN, TASK and LAK."}, "run_times": ["PBEsol relaxation of a doped cell in VASP, 6 runs (64 atoms): 191 to 423 s each on 8 vCPUs (AMD EPYC, Intel Xeon).", "r²SCAN relaxation of a doped cell in VASP, 4 runs (64 to 128 atoms): 732 to 4,445 s each on 32 vCPUs (AMD EPYC, Intel Xeon).", "r²SCAN bands of the doped cell in VASP, 2 runs (128 atoms): 4,534 to 7,431 s each on 32 vCPUs (AMD EPYC).", "r²SCAN bands of the undoped cell in VASP (128 atoms): 4,149 s on 32 vCPUs (AMD EPYC).", "r²SCAN bands of the undoped cell with carriers in a uniform background in VASP (128 atoms): 3,104 s on 32 vCPUs (AMD EPYC).", "TASK bands of the doped cell in VASP (128 atoms): 10,085 s on 32 vCPUs (AMD EPYC).", "TASK bands of the undoped cell in VASP (128 atoms): 7,103 s on 32 vCPUs (AMD EPYC).", "TASK bands of the undoped cell with carriers in a uniform background in VASP (128 atoms): 4,589 s on 32 vCPUs (AMD EPYC).", "LAK bands of the doped cell in VASP (128 atoms): 8,149 s on 32 vCPUs (AMD EPYC).", "LAK bands of the undoped cell in VASP (128 atoms): 3,531 s on 32 vCPUs (Intel Xeon).", "LAK bands of the undoped cell with carriers in a uniform background in VASP (128 atoms): 3,713 s on 32 vCPUs (AMD EPYC).", "r²SCAN stress of the doped cell in VASP (128 atoms): 6,907 s on 32 vCPUs (AMD EPYC).", "r²SCAN stress of the undoped cell in VASP (128 atoms): 3,200 s on 32 vCPUs (Intel Xeon)."]}